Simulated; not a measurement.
{"formula": "Sr5AgAu", "space_group": "P2_1/m", "property": "Bader charges", "method": {"name": "r²SCAN, with Bader's analysis of the density", "program": "our DFT code", "known_error": "In our tests on over 100 crystals, our DFT code's and VASP's mean charges of an element differed by 0.01 e in the median, and by about 0.3 e at most, in perchlorates, where our DFT code's match a calculation with all the electrons."}, "notes": ["Sites are numbered by element in the order of the structure's list, and are given only where an element's atoms differ by 0.05 e or more.", "A Bader charge is not an oxidation state: in a salt it's usually smaller, and in an alloy it also counts how the atoms share the space.", "Our own script averages the atoms' charges, and gives any maximum of the density on a bond between two like atoms of a non-metal or metalloid to those atoms.", "Electrons between the atoms, as in an electride, count as an atom's unless the density has a maximum there.", "The values leave out spin–orbit coupling."], "structure": {"cell": {"a": 8.802, "b": 4.569, "c": 14.512, "beta": 92.98}, "sites": [["Sr", "2e", 0.0612, 0.25, 0.1713], ["Sr", "2e", 0.34, 0.25, 0.7776], ["Sr", "2e", 0.3638, 0.25, 0.3755], ["Sr", "2e", 0.6787, 0.25, 0.9844], ["Sr", "2e", 0.8575, 0.25, 0.4279], ["Ag", "2e", 0.9303, 0.25, 0.661], ["Au", "2e", 0.4339, 0.25, 0.1519]], "relaxed_in": "r²SCAN", "starting_structure": "a calculated one from the Alexandria database"}, "values": {"mean_charges_e": {"Sr": 0.92, "Ag": -2.14, "Au": -2.46}, "charges_of_unlike_sites_e": {"Sr1": 0.9, "Sr2": 0.92, "Sr3": 0.96, "Sr4": 0.96, "Sr5": 0.86}, "mean_basin_volumes_Å3": {"Sr": 34.5, "Ag": 58.3, "Au": 60.5}}, "ground_state": {"method": "r²SCAN", "program": "our DFT code", "energy_above_hull_meV_per_atom": 39, "magnetic_order": "none"}, "run_times": {"this_property": ["Our DFT code, r²SCAN single point with Bader charges (14 atoms, 162 k-points): 20 s on 16 vCPUs (AMD EPYC)."]}}